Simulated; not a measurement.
{"formula": "Rb2LiSbBr6", "space_group": "Fm-3m", "property": "band gap", "method": {"name": "HSE06, without phonons or spin–orbit coupling, but for the values that name the coupling", "program": "dft", "known_error": "In our tests on 31 oxides and halides of Zn, Cd, Ga, In, Ge, Sn or Sb, HSE06's gap was nearly always narrower than the measured one, by 0.55 eV on average."}, "notes": ["The change that spin–orbit coupling makes to the gap is from HSE06 made self-consistent with it."], "structure": {"cell": {"a": 10.886}, "sites": [["Rb", "8c", 0.25, 0.25, 0.25], ["Li", "4a", 0, 0, 0], ["Sb", "4b", 0.5, 0.5, 0.5], ["Br", "24e", 0.2452, 0, 0]], "relaxed_in": "r²SCAN+rVV10", "starting_structure": "a calculated one from the Alexandria database"}, "values": {"band_gap_eV": 2.98, "gap_type": "indirect", "valence_top_at": "X", "conduction_bottom_at": "L", "least_direct_gap_eV": 3.49, "least_direct_gap_at": "L", "band_gap_with_spin_orbit_eV": 2.9, "least_direct_gap_with_spin_orbit_eV": 3.4}, "ground_state": {"method": "r²SCAN+rVV10", "program": "dft", "energy_above_hull_meV_per_atom": 27, "band_gap_eV": 2.59, "band_gap_with_spin_orbit_eV": 2.52, "magnetic_order": "none"}, "run_times": {"this_property": ["HSE06 single point with band energies, 3 runs (10 atoms): from 7 s (16 k-points, bands at 1 k-point) to 18 s (3×3×3 k-mesh, bands at 1 k-point) on 16 vCPUs (Intel Xeon), summing to 43 s.", "HSE06+SOC single point with band energies (10 atoms, 16 k-points, bands at 1 k-point): 22 s on 16 vCPUs (AMD EPYC).", "Together these used 17 vCPU-minutes."]}}